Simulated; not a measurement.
{"property": "core-level binding energies and their shifts (XPS)", "surface": "TiN(111), with a full layer of O in the places of the next N, and H on one O in three", "species": "CF2 (difluorocarbene), after a reaction on the surface. It has become CHF2 (with H from the slab, bonded to the surface's O). Within the slab 1 O–H bond opened.", "structure_from": "r²SCAN+rVV10 in our DFT code relaxed it, after a search with a learned potential. That search was for the whole adsorbate and met this product on the way, so other products may lie lower, and the barrier to it wasn't calculated. In that functional it lies at -2.83 eV from the clean slab and the free adsorbate.", "series": ["Core levels of the products of the adsorption of CF2 on the metals, nitrides and oxides that meet in selective deposition, changing the surface", "Core levels of the products of the adsorption of CF2 on TiN(111), changing how the surface is ended"], "slab": "The slab was cut from the bulk crystal, with 7 atomic layers, of which 4 are Ti. The lowest 3 are held at the bulk's places. A held layer of O covers its back. Here its cell has 48 Ti, 36 N, 24 O, 4 H, C and 2 F in all, on 0.93 nm², which makes 1.08 of the added species per nm². The full, ordered layer is an idealised ending.", "definition": "A binding energy is the energy that takes one electron out of that atom's core shell, with the other electrons relaxed and the nuclei held, as in the main line of an X-ray photoelectron spectrum (XPS). It counts from the Fermi level. For a shift from a gas, the clean face's work function is added. A shift is this line less the other, so that a positive one is a higher binding energy. Its initial-state part is the change in the depth of the shell's Kohn–Sham level without a hole, and its final-state part is the rest, which is negative where the hole is better screened. Satellites, multiplets and vibrations are left out.", "method": "Plane-wave PAW DFT in VASP 6.6.1, in r²SCAN, RPBE and PBEsol, all on that one structure, with a cutoff of 450 eV, real-space projectors, Gaussian smearing of 0.15 eV, a shifted 3×3 mesh, and the Coulomb kernel cut off across the vacuum. The PAW files are Ti_sv, N_GW, O, H, C and F. Each energy is the difference of two self-consistent total energies, with and without the hole (ΔSCF). The hole is spherical and has no spin, and the rest of the core is frozen. The runs have no spin. The electron goes to the Fermi level. Our own classical correction, for a charge and its mirror image with the calculated dipole, takes out the repulsion of the hole's periodic images. Charges are Bader's, from critic2, and count the hole's own. They're only a rough guide to a shift, since a hole makes its atom's basin swell, and the border between two atoms of one element moves easily. So a species' gain of Bader electrons overstates what the hole draws from the slab, most of all where its atom is bonded to the surface. A bond here is a distance within about 0.4 Å of the sum of two covalent radii.", "scale": "The calculation gives only differences, so each functional is made to match one measured line of each element, which no shift depends on: C 1s at 290.84 eV in CH4 gas (as given by Wang and Chong, 2025); F 1s at 694.31 eV in HF gas (as given by Beach, 1985); O 1s at 539.9 eV in H2O gas (as given by Ozaki et al., 2016); N 1s at 405.52 eV in NH3 gas (as given by Jana and Herbert, 2023); Ti 2p3/2 at 453.8 eV from the Fermi level in titanium (as given by the X-Ray Data Booklet).", "known_errors": "Our lab check was on faces of metals, clean and with atoms or small molecules. r²SCAN missed 19 measured shifts of the substrate's own top atoms by 0.07 eV on average, or 20% of their mean size (RPBE by 0.06 eV and PBEsol by 0.06 eV), and by 0.1 at most, and had the right sign in 15 of the 15 of 0.2 eV or more. It missed 34 binding energies by 0.20 eV on average, or 0.05% (RPBE by 0.26 eV and PBEsol by 0.27 eV), and by 0.7 at most. In a change of those from one species or surface to another it missed by 0.29 eV, or 23% of the changes' mean size. That met our own marks. It had no case like this one, with such a species on this sort of substrate, so these values' errors may be larger. The scale of Ti is set in a metallic crystal, and carries over to other materials less well. On such scales r²SCAN's binding energies of gases were off from measurements by -0.1 to +0.1 eV for Sn, -1.2 to -0.3 eV for Ti, -1.1 to -0.3 eV for Cr, +0.3 to +0.4 eV for Fe and +0.2 to +0.9 eV for Co (at most 0.3%), and no other element was tested. A distance between such a line and another element's has that error too, and shifts between like compounds should be surer. On the molecules by which we chose the PAW files, r²SCAN's shifts differed on average from those of all-electron PySCF, whose whole core relaxes, by 0.05 eV for C (1%; 10 molecules; 0.03 eV in the final-state part alone), 0.03 eV for F (3%; 8 molecules; 0.01 eV in the final-state part alone), 0.03 eV for O (2%; 8 molecules; 0.05 eV in the final-state part alone), 0.04 eV for N (1%; 8 molecules; 0.02 eV in the final-state part alone) and 0.09 eV for Ti (3%; 3 molecules; 0.10 eV in the final-state part alone). In tests on Al, Cu or Ru, a line moved by 0.02 eV on average and 0.07 at most with the holes twice as far apart, at the same coverage (6 holes, in PBEsol); by 0.01 eV on average and 0.02 at most with a finer k-mesh (6 holes, in PBEsol); by 0.04 eV on average and 0.14 at most with a cutoff of 600 eV and exact projectors (6 holes, in r²SCAN). At the top of a tall species the holes' distance moved one by 0.11 eV. No thicker slab of a metal was tested. No shift of a surface species from a free molecule was checked against measurements, and such a one also has the error of the face's vacuum level. The lines are for this coverage, and include the field of the species in the other cells. In three PBEsol tests outside metals, a quarter of the coverage moved a line by 0.14 to 0.37 eV, or 14 to 27% of the species' change to the vacuum level. A line also depends on its structure: bonds 0.02 Å shorter moved one molecule's Hf 4f by 0.22 eV.", "substrate": {"about": "Its own lines are of a hole in a supercell of 128 atoms of the bulk crystal, at the slab's calculated lattice. The scales' crystals have lattices of their own, so even a pure metal's line can differ a little from the one that sets its scale.", "binding_energy_eV": {"Ti 2p3/2": {"r²SCAN": 454.73, "RPBE": 454.75, "PBEsol": 454.76}, "N 1s": {"r²SCAN": 397.22, "RPBE": 397.22, "PBEsol": 397.43}}, "clean_face's_work_function_eV": {"r²SCAN": 3.48, "RPBE": 3.35, "PBEsol": 3.56}, "work_function_with_the_species_in_r²SCAN_eV": 4.04}, "lines": [{"line": "C 1s", "atom": "C1", "which_is": "C in CHF2, bonded to H and 2 F, and to O of the surface", "atoms_like_it_with_itself": 1, "bond_lengths_ang": {"H": [1.09], "F": [1.36, 1.37], "surface O": [1.36]}, "height_over_the_clean_face's_outermost_heavy_atom_ang": 1.4, "binding_energy_eV": {"r²SCAN": 291.52, "RPBE": 291.15, "PBEsol": 291.16}, "shifts": [{"from": "free CF2's C bonded to 2 F", "eV": {"r²SCAN": -3.2, "RPBE": -3.37, "PBEsol": -3.4}, "initial-state_part_in_r²SCAN_eV": 0.23, "final-state_part_in_r²SCAN_eV": -3.43}], "in_r²SCAN": {"bader_charge_without_and_with_the_hole_e": [1.75, 0.65], "species'_gain_of_bader_electrons_with_the_hole": 0.98, "correction_for_the_hole's_images_already_included_eV": -0.07}}, {"line": "F 1s", "atom": "F2", "which_is": "F in CHF2, bonded to C", "atoms_like_it_with_itself": 2, "bond_lengths_ang": {"C": [1.36]}, "hydrogen_bonds": ["accepted from O, 2.15 Å from the H"], "height_over_the_clean_face's_outermost_heavy_atom_ang": 2.0, "doubt": "With a hole in every cell the work function is under 2 eV, so the species probably draws too many electrons. In one such test, putting the holes twice as far apart cut those by 30%, and the line by 0.11 eV.", "binding_energy_eV": {"r²SCAN": 688.01, "RPBE": 687.83, "PBEsol": 687.87}, "shifts": [{"from": "free CF2's F bonded to C", "eV": {"r²SCAN": -4.0, "RPBE": -4.16, "PBEsol": -4.1}, "initial-state_part_in_r²SCAN_eV": -1.8, "final-state_part_in_r²SCAN_eV": -2.2}], "in_r²SCAN": {"bader_charge_without_and_with_the_hole_e": [-0.68, 0.04], "species'_gain_of_bader_electrons_with_the_hole": 0.36, "correction_for_the_hole's_images_already_included_eV": -0.16}}, {"line": "O 1s", "atom": "O3", "which_is": "surface O bonded to 3 Ti, and to C of the species", "atoms_like_it_with_itself": 1, "bond_lengths_ang": {"Ti": [2.18, 2.19, 2.19], "species C": [1.36]}, "height_over_the_clean_face's_outermost_heavy_atom_ang": 0.1, "binding_energy_eV": {"r²SCAN": 533.21, "RPBE": 532.99, "PBEsol": 533.16}, "in_r²SCAN": {"bader_charge_without_and_with_the_hole_e": [-1.32, -0.78], "correction_for_the_hole's_images_already_included_eV": -0.04}}, {"line": "O 1s", "atom": "O4", "which_is": "surface O bonded to 3 Ti", "atoms_like_it_with_itself": 1, "bond_lengths_ang": {"Ti": [1.95, 1.98, 1.98]}, "height_over_the_clean_face's_outermost_heavy_atom_ang": -0.1, "binding_energy_eV": {"r²SCAN": 530.15, "RPBE": 530.03, "PBEsol": 530.23}, "in_r²SCAN": {"bader_charge_without_and_with_the_hole_e": [-1.21, -0.8], "correction_for_the_hole's_images_already_included_eV": 0.0}}], "agreement_of_the_functionals": {"shifts_whose_sign_they_agree_on": 2, "shifts_whose_sign_they_disagree_on": 0, "their_mean_span": "0.18 eV, or 5% of the shifts' mean size"}, "clean_face's_top_atoms'_binding_energies_in_r²SCAN_eV": ["O bonded to H and 3 Ti, 0.0 Å deep: 532.67", "O bonded to 3 Ti, 0.1 Å deep: 530.14"], "structure": {"about": "In Å, with z along the outward normal. The atoms with lines are numbered, and the rest of the species and the slab's nearest atoms follow.", "cell_ang": [[10.347, 0.0, 0.0], [-5.174, 8.961, 0.0], [0.0, 0.0, 22.0]], "atoms": ["C1 0.00 0.00 0.00", "F2 -0.99 0.76 0.56", "O3 -0.18 -0.08 -1.34", "O4 2.36 1.39 -1.57", "H 0.97 0.42 0.27", "F -0.12 -1.24 0.57", "Ti 3.25 -0.09 -2.49", "Ti 0.68 1.49 -2.60", "Ti 3.23 2.90 -2.50", "H -0.20 -3.02 -0.50", "H 7.59 1.37 -0.49", "Ti 0.72 -1.59 -2.63", "Ti -1.97 -0.14 -2.62", "O -0.21 -3.09 -1.46", "N 1.51 -0.09 -3.77", "N 4.09 1.40 -3.76", "O 7.53 1.41 -1.46", "N 1.53 2.90 -3.78", "N -1.07 1.40 -3.75", "O 2.37 -1.57 -1.55", "N -1.07 -1.59 -3.75", "O -0.22 2.89 -1.56", "O 4.95 -0.10 -1.56", "O 2.38 4.39 -1.56", "O 4.95 2.90 -1.56", "O -2.80 -1.59 -1.56", "Ti 2.38 1.40 -4.98", "Ti 5.75 1.41 -2.58", "Ti 0.68 4.33 -2.58"]}, "run_times": ["the ground state of a slab in VASP, in PBEsol and then RPBE and then r²SCAN (115 atoms): 1,663 s on 16 vCPUs (AMD EPYC).", "a core hole of a slab in VASP, in PBEsol and then RPBE and then r²SCAN, 4 runs (115 atoms): 1,649 to 3,421 s each on 16 vCPUs (AMD EPYC)."]}